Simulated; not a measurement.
{"material": "amorphous Al₆₅Hf₃₀Ta₅ oxide", "family": "amorphous high-κ oxides", "design": {"base": "Al", "second": "Ta", "second_percent": 5, "third": "Hf", "third_percent": 30, "fourth": null, "fourth_percent": 0, "nitrogen": 0}, "nominal_atomic_percent": {"Al": 24.07, "Hf": 11.11, "O": 62.96, "Ta": 1.85}, "method": "One cell of this glass, which learned potentials quenched from the melt and DFT then relaxed. One cell's values scatter about the glass's. Springs kept the hot anions from pairing. So fast a quench leaves more disorder than a real glass has, and the composition may really crystallise or unmix. VASP then calculated the cells in r²SCAN+rVV10 at one k-point, without spin. A cell counts as relaxed if no force is over 0.15 eV/Å. A learned potential proposes how the ions follow a strain or a field, and directions in which it slides are pinned. That can leave one cell's modulus a fifth too high. The moduli are Voigt's averages, an upper bound. Neighbours are counted within 1.32 times the cation's usual distance to its three nearest anions, and their means are over the cations. The mean bond length averages each kind of bond's median. The formation energy is from the elements' crystals and molecules, whose runs had their own cutoff and k-meshes, with no correction. The electrons' responses are plain r²SCAN's. The spectrum is of independent electrons on a finer mesh, with the empty bands raised by HSE06's shift. Tauc's line is fitted where α is 30,000 to 200,000 per cm, and no gap is given where it ends well below the cells' lowest transitions. The index is at 633 nm, from ε∞ in a finite field, with that spectrum's dispersion.", "check_against_measurements": {"summary": "Against measurements on dense films and bulk glasses of oxides and oxynitrides, this method's mean error, and its root-mean-square error in a change, were: density 1% low and 5% (45 cases); Young's modulus 18% low and 21% (29 cases); index 1% high and 3% (34 cases); dielectric constant κ 3% low and 37% (76 cases); Tauc gap 13% low and 23% (31 cases, and 1 with no value). Over amorphous materials of all sorts, they were 1% high and 2% for 50 bond lengths, and 1% high and 13% for 53 coordination numbers. No formation energy or thermal conductivity was compared.", "properties": {"density": {"bar": "met", "least_change_taken_as_resolved": "12%"}, "Young's modulus": {"bar": "missed, with an error in a change of 21% (23% among films), against a bar of 11% and 64% for predicting no change", "least_change_taken_as_resolved": "26%"}, "refractive index": {"bar": "missed, with an error in a change of 4.1% among films, against a bar of 3.5% and 19% for predicting no change", "least_change_taken_as_resolved": "7%"}, "dielectric constant κ": {"bar": "missed, with an error in a change of 37% (45% among films), against a bar of 15% and 90% for predicting no change", "least_change_taken_as_resolved": "57%"}, "Tauc gap": {"bar": "missed, with an error in a change of 23%, against a bar of 9% and 39% for predicting no change", "least_change_taken_as_resolved": "26%"}, "mean bond length": {"bar": "missed, with an error in a change of 2.7% among films, against a bar of 2% and 22% for predicting no change", "least_change_taken_as_resolved": "4%"}, "mean coordination number": {"bar": "missed, with an error in a change of 13% (15% among films), against a bar of 10% and 69% for predicting no change", "least_change_taken_as_resolved": "17%"}}}, "atoms_in_the_cell": {"Al": 24, "Hf": 11, "O": 63, "Ta": 2}, "density_g_per_cm3": 5.724, "youngs_modulus_gpa": 148.04, "mean_coordination": 5.081, "mean_bond_length_angstrom": 1.927, "formation_energy_ev_per_atom": -3.352, "bulk_modulus_gpa": 119.994, "shear_modulus_gpa": 57.186, "failures": [], "structure_from_the_learned_potential": {"cubic_cell_side_angstrom": 10.508, "positions_angstrom": {"Al": [[7.3, 9.016, 1.086], [0.862, 8.8, 7.241], [0.983, 3.518, 1.483], [2.425, 3.593, 9.242], [1.336, 9.592, 4.514], [8.577, 3.971, 3.551], [7.316, 1.276, 8.803], [3.264, 7.327, 5.839], [3.237, 2.255, 1.691], [5.23, 6.428, 3.616], [3.758, 5.693, 8.547], [8.15, 9.071, 7.76], [8.414, 2.758, 6.603], [9.299, 9.456, 3.307], [3.86, 1.61, 4.761], [6.072, 3.992, 1.668], [9.391, 0.399, 6.221], [5.52, 1.027, 0.693], [9.555, 6.821, 8.488], [1.142, 6.566, 10.008], [0.5, 1.76, 3.864], [6.582, 7.253, 9.245], [2.088, 0.159, 9.14], [5.016, 6.797, 0.734]], "Hf": [[10.04, 9.091, 0.372], [4.88, 10.022, 7.754], [0.274, 6.526, 2.968], [8.969, 1.523, 1.201], [5.073, 3.159, 6.949], [0.097, 4.612, 6.368], [2.525, 4.421, 4.272], [1.754, 1.904, 6.81], [6.736, 1.375, 3.943], [7.589, 5.843, 6.345], [8.673, 4.215, 9.776]], "O": [[1.006, 5.761, 4.854], [9.997, 10.502, 2.02], [0.661, 7.384, 1.006], [1.507, 4.906, 2.461], [3.699, 6.154, 4.459], [5.817, 9.869, 1.34], [3.698, 0.582, 1.199], [7.612, 9.781, 3.926], [9.726, 9.191, 6.712], [2.468, 9.346, 3.208], [1.387, 2.04, 2.36], [4.046, 3.932, 8.534], [6.641, 6.566, 4.641], [0.074, 8.342, 3.839], [8.956, 4.049, 7.726], [3.22, 3.258, 5.857], [1.888, 8.479, 5.82], [8.705, 8.365, 1.957], [3.53, 2.895, 3.351], [6.889, 2.489, 7.561], [5.502, 2.42, 5.078], [5.194, 5.581, 2.047], [1.342, 10.476, 7.509], [3.054, 6.289, 7.144], [10.125, 5.675, 9.704], [6.443, 8.812, 8.464], [7.137, 4.526, 0.395], [9.412, 2.447, 3.126], [6.259, 10.297, 6.088], [7.74, 6.173, 8.487], [0.845, 10.33, 10.266], [8.63, 4.201, 5.352], [8.917, 8.302, 9.213], [9.972, 3.379, 0.662], [2.093, 0.902, 4.867], [5.907, 4.931, 6.713], [4.84, 0.364, 3.741], [6.918, 3.584, 3.178], [8.295, 2.207, 9.87], [5.231, 8.226, 3.445], [9.693, 6.359, 6.788], [4.976, 2.713, 1.113], [8.294, 0.297, 7.766], [3.989, 1.104, 6.752], [3.422, 9.57, 8.915], [7.097, 1.422, 1.855], [8.269, 10.242, 0.177], [1.324, 3.869, 7.731], [4.646, 8.416, 6.145], [9.22, 5.457, 2.945], [8.149, 1.493, 5.364], [10.144, 1.954, 6.748], [2.376, 3.246, 0.465], [0.786, 7.685, 8.636], [5.728, 0.818, 9.399], [4.999, 6.463, 9.491], [0.869, 3.22, 4.928], [2.436, 5.484, 9.727], [2.338, 1.86, 8.795], [10.29, 0.171, 4.569], [3.817, 7.934, 1.243], [7.546, 7.962, 6.384], [6.629, 7.513, 0.475]], "Ta": [[6.33, 8.753, 5.094], [4.057, 9.479, 2.3]]}}, "structure_relaxed_by_dft": {"cubic_cell_side_angstrom": 10.492, "positions_angstrom": {"Al": [[7.293, 8.997, 1.099], [0.855, 8.787, 7.238], [0.976, 3.524, 1.478], [2.42, 3.588, 9.228], [1.336, 9.587, 4.514], [8.553, 3.962, 3.542], [7.305, 1.273, 8.794], [3.251, 7.318, 5.825], [3.219, 2.243, 1.684], [5.229, 6.408, 3.608], [3.763, 5.683, 8.528], [8.131, 9.063, 7.742], [8.394, 2.752, 6.589], [9.291, 9.438, 3.304], [3.857, 1.604, 4.751], [6.053, 3.974, 1.669], [9.376, 0.405, 6.209], [5.51, 1.022, 0.691], [9.547, 6.808, 8.486], [1.155, 6.561, 10.01], [0.493, 1.764, 3.854], [6.593, 7.248, 9.246], [2.078, 0.163, 9.128], [5.004, 6.763, 0.722]], "Hf": [[10.03, 9.071, 0.368], [4.865, 9.999, 7.727], [0.269, 6.518, 2.973], [8.971, 1.52, 1.183], [5.066, 3.157, 6.936], [0.096, 4.595, 6.354], [2.527, 4.414, 4.261], [1.756, 1.906, 6.798], [6.718, 1.37, 3.929], [7.594, 5.827, 6.349], [8.646, 4.224, 9.758]], "O": [[1.013, 5.759, 4.846], [9.991, 10.481, 2.022], [0.669, 7.378, 1.021], [1.506, 4.906, 2.455], [3.697, 6.15, 4.455], [5.811, 9.855, 1.346], [3.677, 0.572, 1.179], [7.605, 9.754, 3.913], [9.706, 9.178, 6.697], [2.465, 9.332, 3.21], [1.379, 2.041, 2.348], [4.04, 3.924, 8.519], [6.634, 6.549, 4.637], [0.083, 8.33, 3.845], [8.928, 4.055, 7.701], [3.217, 3.264, 5.849], [1.886, 8.475, 5.821], [8.705, 8.344, 1.952], [3.521, 2.88, 3.345], [6.874, 2.478, 7.548], [5.497, 2.416, 5.074], [5.176, 5.559, 2.047], [1.327, 10.468, 7.497], [3.044, 6.286, 7.135], [10.121, 5.668, 9.704], [6.428, 8.799, 8.45], [7.104, 4.513, 0.394], [9.394, 2.447, 3.112], [6.269, 10.27, 6.08], [7.742, 6.148, 8.497], [0.812, 10.358, 10.243], [8.616, 4.195, 5.336], [8.886, 8.286, 9.2], [9.948, 3.392, 0.664], [2.086, 0.906, 4.859], [5.902, 4.928, 6.715], [4.829, 0.366, 3.725], [6.893, 3.57, 3.183], [8.295, 2.21, 9.841], [5.23, 8.202, 3.43], [9.693, 6.352, 6.789], [4.959, 2.697, 1.121], [8.288, 0.304, 7.756], [3.976, 1.09, 6.72], [3.4, 9.541, 8.887], [7.092, 1.424, 1.841], [8.254, 10.223, 0.18], [1.321, 3.858, 7.728], [4.636, 8.407, 6.126], [9.195, 5.451, 2.942], [8.131, 1.492, 5.347], [10.126, 1.969, 6.724], [2.367, 3.241, 0.461], [0.779, 7.694, 8.651], [5.713, 0.815, 9.378], [5.009, 6.453, 9.461], [0.873, 3.222, 4.913], [2.445, 5.478, 9.714], [2.357, 1.853, 8.776], [10.274, 0.176, 4.561], [3.806, 7.909, 1.22], [7.534, 7.932, 6.391], [6.614, 7.499, 0.492]], "Ta": [[6.332, 8.715, 5.081], [4.05, 9.452, 2.284]]}}, "run_times": ["melt and quench on the learned potential PET-MAD-S 1.6 (with VASP's single points, to correct its pressure), 6 runs (100 to 102 atoms): 4,837 to 5,953 s each on 4 vCPUs (AMD EPYC).", "r²SCAN+rVV10 relaxation in VASP, 6 runs (100 to 102 atoms): 247 to 517 s each on 16 vCPUs (AMD EPYC).", "r²SCAN response to a field in VASP, 4 runs (100 atoms): 890 to 1,333 s each on 16 vCPUs (AMD EPYC, Intel Xeon).", "r²SCAN+rVV10 force constants in VASP, 4 runs (100 atoms): 441 to 698 s each on 16 vCPUs (AMD EPYC).", "r²SCAN+rVV10 elastic constants in VASP, 6 runs (100 to 102 atoms): 826 to 1,442 s each on 16 vCPUs (AMD EPYC).", "HSE06 levels in VASP, 4 runs (100 atoms): 123 to 255 s each on 16 vCPUs (AMD EPYC).", "r²SCAN optical spectrum in VASP, 4 runs (100 atoms): 456 to 961 s each on 16 vCPUs (AMD EPYC, Intel Xeon)."]}